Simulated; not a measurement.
{"formula": "Nb0.75Mo2.25B2", "space_group": "P4/mbm", "property": "random alloy", "of": {"alloy": "(Nb1-xMox)3B2", "x": 0.75}, "method": {"name": "r²SCAN on a special quasirandom cell of 60 atoms, at 0 K and without the entropy of mixing", "program": "The DFT code, and icet 4.0 for the arrangement", "known_error": "We have no test on such alloys, and in our tests on eight alloys of two metals, the mixing energy missed the measured or fitted one by 17 meV per atom on average, and by 48 in Cu–Au."}, "notes": ["Neither end member was found to have moments, and the cell was calculated without spin.", "Nb is spread evenly over 2 kinds of site, though real atoms may prefer one.", "The formation energy is relative to bcc Mo, bcc Nb and α-rhombohedral B."], "structure": {"cell": {"a": 6.049, "c": 3.192}, "sites": [[{"Nb": 0.25, "Mo": 0.75}, "2a", 0, 0, 0], [{"Nb": 0.25, "Mo": 0.75}, "4h", 0.175, 0.675, 0.5], ["B", "4g", 0.3891, 0.8891, 0]], "relaxed_in": "r²SCAN", "starting_structure": "one between the relaxed Nb3B2 and Mo3B2, both begun in the structure of Nb3B2, which is a calculated one from the Materials Project"}, "values": {"mixing_energy_meV_per_atom": -11.1, "interaction_parameter_eV_per_shared_site": -0.099, "formation_energy_eV_per_atom": -0.488, "density_g_per_cm3": 8.73, "volume_Å3_per_atom": 11.68, "volume_above_vegards_law_percent": -0.1}, "ground_state": {"method": "r²SCAN", "program": "dft", "energy_above_hull_meV_per_atom": 44}, "notes_on_the_results": {"notes": ["Among measured and predicted phases the hull is of MoB (I4_1/amd), Nb2MoB2 (P4/mbm) and Mo, and lies 55 meV per atom below the end members in this structure, from which the mixing energy is taken.", "The mixing energy takes the end members on the cell's own k-points, and would be −11.2 meV per atom with them on their usual meshes. In our tests on small cells of metals, the k-points left errors of up to 4 meV per atom in the mixing energy.", "The structure is the supercell's average, in Nb3B2's symmetry, and the atoms lie up to 0.05 Å from its sites. A learned potential took the relaxation's first steps, and DFT finished it."]}, "run_times": {"this_property": ["r²SCAN single point, 13 runs: from 3 s (10 atoms, 72 k-points, spin-polarised) to 67 s (20 atoms, 128 k-points, spin-polarised, light settings) on 4 vCPUs, summing to 3.3 min.", "r²SCAN relaxation (10 atoms, 300 k-points, 5 steps): 10 s on 4 vCPUs (Intel Xeon 6975P-C).", "r²SCAN single point with band energies (10 atoms, 350 k-points, bands at 183 k-points): 14 s on 4 vCPUs (Intel Xeon 6975P-C).", "The learned potential PET-MAD, first guess at the structure, which DFT may not use (10 atoms): 8 s on 4 vCPUs (AMD EPYC).", "r²SCAN single point, 5 runs (10 atoms): from 8 s (300 k-points, spin-polarised, light settings) to 10 s (704 k-points) on 4 vCPUs (Intel Xeon), summing to 44 s.", "r²SCAN single point, 3 runs: from 20 s (10 atoms, 840 k-points) to 3.3 min (60 atoms, 140 k-points) on 16 vCPUs (Intel Xeon), summing to 4.1 min.", "r²SCAN relaxation (10 atoms, 350 k-points, 5 steps): 11 s on 4 vCPUs (Intel Xeon).", "r²SCAN relaxation (60 atoms, 60 k-points, 5 steps): 2.5 min on 16 vCPUs (Intel Xeon).", "r²SCAN single point with band energies (10 atoms, 400 k-points, bands at 198 k-points): 5 s on 16 vCPUs (Intel Xeon).", "The learned potential PET-MAD, relaxations of the shaken end members, with the choice of their supercell (60 atoms): 19 s on 4 vCPUs (AMD EPYC).", "icet and the learned potential PET-MAD, search for a special quasirandom structure, and its relaxation to start DFT from (60 atoms): 24 s on 4 vCPUs (AMD EPYC).", "Together these used 2.1 vCPU-hours.", "Its runs, timed or not, include those on its pure end members."]}}